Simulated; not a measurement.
{"formula": "YAuAl2", "space_group": "Cmcm", "property": "Mössbauer parameters", "of": {"nucleus": "197Au"}, "method": {"name": "r²SCAN", "program": "dft", "known_error": "Those of linear gold(I) were 11 to 38% too small, and those of square-planar gold(III) up to 1.9 mm/s off, most of all where the measured one is near zero."}, "notes": ["Spin–orbit coupling is left out, which can move the gradients at and beside Au. In our tests it moved some heavy elements' by next to nothing, and Bi's in Bi₂Se₃ by over half.", "The line was fitted to shifts from −1.47 to +2.45 mm/s, so one outside that range may be further off."], "structure": {"cell": {"a": 4.412, "b": 10.305, "c": 6.796}, "sites": [["Y", "4c", 0, 0.0777, 0.25], ["Au", "4c", 0, 0.7907, 0.25], ["Al", "8f", 0, 0.3707, 0.0529]], "relaxed_in": "r²SCAN", "starting_structure": "a calculated one from the Alexandria database"}, "values": {"sites": {"Au": {"isomer_shift_mm_per_s": null, "quadrupole_splitting_mm_per_s": 1.22, "Vzz_1e21_V_per_m2": 10.9, "asymmetry": 0.6, "Vzz_axis": "along c"}}}, "ground_state": {"method": "r²SCAN", "program": "dft", "energy_above_hull_meV_per_atom": 16, "magnetic_order": "none"}, "notes_on_the_results": {"notes": ["The parameters are for atoms at rest. Velocities are for the γ ray of 77.3 keV. The splitting has the sign of eQVzz, for the ground level's tabulated quadrupole moment Q of +547 mb (Stone, IAEA, INDC(NDS)-0833, 2021).", "At Au the isomer shift comes out as +4.40 mm/s.", "By Löwdin's projections in the DFT code, Au's d orbitals hold 9.50 electrons, and dxy + dx²−y² − (dxz + dyz)/2 − dz² is +0.01, with z along the axis of Vzz. These counts move charge from anions to cations, so they compare only between sites with like neighbours, and to about 0.03 electron. A positive imbalance makes Vzz more positive, but uneven p orbitals, which aren't counted, often outweigh it.", "The isomer shift is against a source in Pt, from the density at the nucleus by a straight line that is fitted to the measured shifts of 12 sites. It misses those by nearly a fifth of their range, so the shift isn't given as a value."]}, "run_times": {"this_property": ["r²SCAN single point with electric field gradients (8 atoms, 2,560 k-points): 62 s on 4 vCPUs (Intel Xeon).", "r²SCAN single point with electric field gradients on a coarser k-mesh as a check (8 atoms, 1,344 k-points): 28 s on 4 vCPUs (Intel Xeon).", "r²SCAN single point (8 atoms, 576 k-points): 20 s on 4 vCPUs (AMD EPYC).", "Together these used 7.3 vCPU-minutes."]}}